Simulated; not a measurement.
{"formula": "CaMoO4", "space_group": "C2/m", "property": "Seebeck coefficient against doping and temperature", "of": {"carriers": "electrons"}, "method": {"name": "Boltzmann equation at a constant relaxation time, on HSE06's bands with spin–orbit coupling, as our own script fitted them to its levels and r²SCAN's", "program": "The DFT code and BoltzTraP2 26.3.1", "known_error": "In our only tests with gaps over 1 eV in r²SCAN, on three oxides and TiCoSb, whose gaps reach 2.2 eV, it fell short of all 14 measured coefficients, typically by a third."}, "notes": ["BoltzTraP2 interpolated the bands from 55 k-points that symmetry leaves distinct, and misses further points near the edges by about 2 meV.", "Each mass is that of one parabolic band with as many electrons and the same conductivity or Seebeck coefficient.", "The values without an axis are for grains of all orientations side by side. In so low a symmetry the axes are the conductivity's principal ones, which are found anew at each doping and temperature.", "While one sign of carrier conducts, the coefficient depends on how the relaxation time changes with energy, and not on its length. The second set of values has scattering in proportion to the density of states, which in doped crystals missed measurements by more, nearly always falling short, and sometimes had the wrong sign.", "The highest power factor is sought among the dopings of 10¹⁷ to 10²¹ per cm³ that give the coefficient the carriers' own sign, and leave the Fermi level within 0.5 eV of the gap.", "Doping only moves the Fermi level in the static crystal's bands, which is crude at 10²¹ per cm³. Phonon drag and polarons are left out, and whether the crystal can be so doped or so heated isn't calculated.", "The remaining notes are on the crystal's structure and ground state.", "In a wide-gap oxide of Ti, V, Nb, Ta, Mo or W, the gap in r²SCAN is typically 0 to 15% below the measured edge of absorption, by our tests."], "caution": "The crystal's structure or ground state is in some doubt; see the notes after the results.", "structure": {"cell": {"a": 10.997, "b": 10.059, "c": 7.465, "beta": 103.58}, "sites": [["Ca", "4g", 0, 0.1879, 0], ["Ca", "4i", 0.2117, 0, 0.3663], ["Mo", "4h", 0, 0.25, 0.5], ["Mo", "4i", 0.2684, 0, 0.9029], ["O", "4i", 0.1453, 0, 0.0316], ["O", "4i", 0.202, 0, 0.6658], ["O", "8j", 0.0445, 0.1551, 0.3218], ["O", "8j", 0.1272, 0.3491, 0.6037], ["O", "8j", 0.1418, 0.3566, 0.0397]], "relaxed_in": "r²SCAN", "starting_structure": "a guess, made by putting other elements into another crystal's structure, and relaxing or resizing it with learned potentials"}, "values": {"net_doping_per_cm3": [1e+18, 1e+19, 1e+20, 1e+21], "seebeck_coefficient_microvolt_per_K": {"300 K": [-597, -399, -208, -55], "600 K": [-684, -486, -290, -111], "900 K": [-740, -542, -344, -156]}, "seebeck_coefficient_with_scattering_by_density_of_states_microvolt_per_K": {"300 K": [-541, -344, -158, 0], "600 K": [-626, -428, -232, -45], "900 K": [-682, -484, -286, -92]}, "seebeck_coefficient_by_axis_microvolt_per_K": {"best conducting": {"300 K": [-596, -399, -207, -47], "600 K": [-676, -478, -282, -116], "900 K": [-742, -544, -347, -157]}, "second": {"300 K": [-597, -399, -209, -63], "600 K": [-688, -490, -294, -98], "900 K": [-729, -530, -333, -142]}, "third": {"300 K": [-598, -400, -210, -57], "600 K": [-690, -492, -297, -124], "900 K": [-754, -556, -359, -174]}}, "conductivity_over_relaxation_time_1e18_per_ohm_m_s": {"300 K": [0.012, 0.12, 1.2, 8.5], "600 K": [0.0085, 0.084, 0.82, 5.9], "900 K": [0.0052, 0.052, 0.51, 4.0]}, "conductivity_over_relaxation_time_by_axis_1e18_per_ohm_m_s": {"best conducting": {"300 K": [0.015, 0.15, 1.4, 10], "600 K": [0.01, 0.1, 0.97, 6.9], "900 K": [0.006, 0.06, 0.59, 4.7]}, "second": {"300 K": [0.013, 0.13, 1.3, 9.8], "600 K": [0.0096, 0.096, 0.93, 6.8], "900 K": [0.006, 0.06, 0.58, 4.4]}, "third": {"300 K": [0.0078, 0.078, 0.76, 5.6], "600 K": [0.0057, 0.056, 0.55, 4.1], "900 K": [0.0037, 0.037, 0.36, 2.9]}}, "fermi_level_above_the_conduction_band_bottom_eV": {"300 K": [-0.12, -0.06, 0.01, 0.13], "600 K": [-0.3, -0.18, -0.05, 0.1], "900 K": [-0.52, -0.34, -0.16, 0.04]}, "conductivity_mass_in_electron_masses": {"300 K": [2.4, 2.4, 2.4, 3.3], "600 K": [3.3, 3.3, 3.5, 4.7], "900 K": [5.4, 5.4, 5.5, 7.0]}, "seebeck_mass_in_electron_masses": {"300 K": [2.2, 2.2, 2.2, 1.9], "600 K": [2.2, 2.2, 2.2, 2.0], "900 K": [2.2, 2.2, 2.2, 2.1]}, "highest_power_factor_over_relaxation_time_1e10_W_per_m_K2_s": {"300 K": 5.5, "600 K": 9.2, "900 K": 10}, "doping_at_that_power_factor_per_cm3": {"300 K": 2e+20, "600 K": 4e+20, "900 K": 7e+20}, "seebeck_coefficient_at_that_power_factor_microvolt_per_K": {"300 K": -153, "600 K": -178, "900 K": -189}, "gap_of_these_bands_eV": 5.52}, "ground_state": {"method": "r²SCAN", "program": "dft", "energy_above_hull_meV_per_atom": 70, "magnetic_order": "none"}, "notes_on_the_results": {"notes": ["The bands are r²SCAN's, corrected by a fit to HSE06's own levels at 36 k-points. Near the edges the fit misses a point that is left out of it by about 1 meV, on average.", "The bands have a gap of 5.52 eV, against a gap of 4.42 eV in r²SCAN with spin–orbit coupling.", "Within 0.3 eV of their bottom, the conduction bands have minima at Γ (one valley), at Γ (one valley, 0.19 eV higher), at the zone-boundary point k = (0, 0, 0.5) (one valley, 0.21 eV higher) and at Γ (one valley, 0.24 eV higher). Here k is in the reciprocal axes of the conventional cell. Valleys with a barrier of under 15 meV between them count as one.", "The remaining notes are on the crystal's structure and ground state.", "The crystal lies 70 meV per atom above another structure of this formula, a measured one (COD 1570754) in space group I4_1/a."]}, "run_times": {"this_property": ["r²SCAN+SOC single point with band energies, 4 runs (24 atoms, 24 k-points): from 16 s (bands at 6 k-points) to 53 s (bands at 46 k-points) on 16 vCPUs (AMD EPYC), summing to 2.1 min.", "Gaussian-process model of a hybrid's correction to the bands, 3 runs: 1 to 2 s each on 4 vCPUs (AMD EPYC), summing to 5 s.", "HSE06+SOC single point with band energies, 4 runs (24 atoms, 12 k-points, light settings): from 66 s (bands at 6 k-points) to 83 s (bands at 9 k-points) on 32 vCPUs (AMD EPYC), summing to 5.0 min.", "BoltzTraP2, band interpolation and Boltzmann transport (24 atoms, 28 bands, 55 irreducible k-points): 8 s on 4 vCPUs (AMD EPYC).", "BoltzTraP2, band interpolation and search for valleys (24 atoms, 28 bands, 55 irreducible k-points): 2 s on 4 vCPUs (AMD EPYC).", "Together these used 3.2 vCPU-hours."]}}